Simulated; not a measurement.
{"formula": "GdLu3S6", "space_group": "P2_1/m", "property": "magnetocrystalline anisotropy and orbital moments", "method": {"name": "r²SCAN with spin–orbit coupling, in the projected form, by second variation, and then self-consistently", "program": "dft", "known_error": "On insulators of Gd and Eu in our tests, the results that passed our checks missed the measured anisotropy by up to 0.4 meV for each such atom. r²SCAN has no unique form for spins that can tilt. On 60 random magnets with small cells, in the DFT code but with older PAW data and coarser k-meshes, the spin–orbit part in its multicollinear form, which we trust less, differed from the projected form's by a median of 21%, and had the other sign for 6."}, "notes": ["These values belong to the calculated collinear order, which may well not be the real one, and another order would have others.", "A half-filled f shell has next to no orbital moment, so its own anisotropy is small. In our tests on gadolinium and on compounds of it and of europium, the results that passed our checks missed the measured anisotropy by up to 0.4 meV for each such atom in insulators, in r²SCAN, and by up to 1.8 in metals, in PBEsol.", "The anisotropy is for 0 K, and includes the dipolar energy. We haven't tested the orbital moments against measurements.", "An element's sites are numbered as they come in the structure.", "The remaining notes are on the crystal's structure and ground state.", "The gap in r²SCAN is typically 20 to 30% too narrow, by our tests.", "r²SCAN can choose the wrong magnetic order, or give one to a crystal that really has none."], "caution": "Some of these results are doubtful; see the notes after them.", "structure": {"cell": {"a": 10.881, "b": 3.884, "c": 11.114, "beta": 109.04}, "sites": [["Gd", "2e", 0.0472, 0.25, 0.1941], ["Lu", "2e", 0.161, 0.25, 0.5859], ["Lu", "2e", 0.4383, 0.25, 0.333], ["Lu", "2e", 0.6815, 0.25, 0.0014], ["S", "2e", 0.1153, 0.25, 0.9635], ["S", "2e", 0.3948, 0.25, 0.5602], ["S", "2e", 0.4769, 0.25, 0.1126], ["S", "2e", 0.7379, 0.25, 0.7728], ["S", "2e", 0.8038, 0.25, 0.2507], ["S", "2e", 0.9188, 0.25, 0.5945]], "relaxed_in": "r²SCAN", "starting_structure": "a measured one from the Crystallography Open Database"}, "values": {"anisotropy_constant_MJ_per_m3": 0.079, "anisotropy_energy_meV_per_magnetic_atom": 0.11, "easy_axis": "b", "hard_axis": "[1 0 0.22]", "direction_is_clear_of_the_known_error": false, "spin_magnetisation_T": 0.37, "orbital_moments_μB": {"spins along b": {"Gd": 0.017}, "spins along [0.11 0 1]": {"Gd": 0.016}}}, "ground_state": {"method": "r²SCAN", "program": "dft", "energy_above_hull_meV_per_atom": 3, "magnetic_order": "ferromagnetic", "kind_of_order_is_decided_in_this_method": false}, "notes_on_the_results": {"notes": ["Spin–orbit coupling is added to the collinear state by second variation, and then self-consistently. In r²SCAN the spin moments within atomic spheres are Gd 6.98, S1 −0.03 μB. Without spin–orbit coupling, and on a rough k-mesh, the gap is about 1.3 eV. With the coupling, the narrowest in the self-consistent runs is 1.27 eV.", "The easiest direction comes out as b. Spins along [0.11 0 1] cost 0.109 meV per magnetic atom more, and along [1 0 0.22], the hardest, 0.153. The barrier between the first two is K = 0.079 MJ/m³. K is less than semilocal functionals can miss by for half-filled f shells, so which direction is easier isn't settled.", "In meV per magnetic atom, the energy along [0.11 0 1] less that along b is made of +0.020 from spin–orbit coupling in second variation, +0.000 from making it self-consistent and +0.089 from the dipolar fields between the atoms (without a sample's shape). Half the change in each element's spin–orbit energy is Gd −0.001, Lu +0.016, S −0.003. That splits what two elements cause together equally between them, and would add up to the first part if second order were exact. Here the shares add up to +0.012, which is far from it, so they are at best a rough guide to which element causes the anisotropy.", "Orbital moments are means over a site's atoms, projected on orthogonalised (Löwdin) atomic orbitals, in second variation, and positive where parallel to the atom's spin.", "The anisotropy field 2|K|/M would be 0.54 T and the hardness 0.86, but no field, magnetic hardness or energy product is given as a value, since K's sign isn't settled.", "The dipolar part is summed over the spin density of the run without spin–orbit coupling. It leaves out each atom's field on itself, taking an atom to be all the points that lie nearest to it.", "In its projected form, r²SCAN sees the spin density only along the direction that is being tested, so a tilt of the spins away from that direction has no exchange field.", "The finest k-mesh has 240 points, with a smearing of 0.05 eV. The directions are compared by their free energies at that smearing. The PAW data and the cutoff, of 429 eV, are the defaults of the DFT code.", "The remaining notes are on the crystal's structure and ground state.", "The magnetic order is undecided, since the lowest states are too close to rank with confidence.", "The gap depends on the order: in r²SCAN and on the same k-points, another state, with opposed spins and no net moment, has a gap that is 0.05 eV wider."]}, "run_times": {"this_property": ["r²SCAN single point (20 atoms, 30 k-points, spin-polarised): 18 s on 16 vCPUs (Intel Xeon).", "NumPy and SciPy, dipolar sum over the spin density: 12 s on 16 vCPUs (Intel Xeon).", "r²SCAN single point with force-theorem magnetic anisotropy, continued from the converged state, 2 runs (20 atoms, 30 k-points, spin-polarised): 57 s and 3.0 min (240-point k-mesh for the non-self-consistent bands) on 16 vCPUs (Intel Xeon).", "r²SCAN+SOC single point, 4 runs (20 atoms, 240 k-points, non-collinear): 5.0 to 5.9 min each on 16 vCPUs (Intel Xeon), summing to 22 min.", "Together these used 7.0 vCPU-hours."]}}